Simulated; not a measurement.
{"material": "amorphous Si₀.₇Ti₀.₃O₂ on 4H-SiC", "family": "amorphous insulators on GaN and silicon carbide", "design": {"channel": "4H-SiC", "host": "Si", "guest": "Ti", "share": 0.3, "nitrogen": 0}, "what": "one periodic stack of amorphous Si₀.₇Ti₀.₃O₂ and 4H-SiC(0001), with two interfaces", "formula": "Ti10C120H24O80Si144", "method": "Quenched from the melt with the learned potential PET-MAD, and partly relaxed in r²SCAN with the channel's inner planes held. The barriers use this stack's line-up, HSE06 edges for the channel, and dielectric-dependent PBE0 edges for the vibrating glass. The channel is two mirrored halves, whose backs are capped with hydrogen and face each other across a gap.", "check_against_measurements": {"summary": "Barriers for holes were compared with 18 photoemission values from three groups, mostly of simple oxides on GaN. A change of insulator within one group's values was 0.63 eV off, against 1.03 eV for predicting no change, but among the metal oxides alone it was hardly better than predicting no change. Barriers for electrons failed the same check (1.6 eV off, no better than no change), and oxynitrides, the interface's own dipole and the other properties are unchecked.", "properties": {"barrier for holes": {"bar": "missed, with an error in a change of 0.63 eV, where 0.5 was allowed and predicting no change gives 1.03", "least_change_taken_as_resolved": "0.65 eV"}}, "failed": {"barrier for electrons": "an error in a change of 1.63 eV, against a bar of 0.50 and 1.60 for predicting no change"}}, "known_limit": "Against 12 measured cases on GaN and SiC, ten of this method's conduction edges were within about 0.8 eV, as often high as low. MgO's was about 3 eV too low, and that of an oxide of Al and Ti 1.5 eV too high. So a change in the barrier for electrons between insulators was no better than predicting none.", "caveats": ["By our own rule, a cell is partly crystallised if its cations' strongest Bragg peak is over half a perfect crystal's. Glassy ones have 0.15 to 0.4 of it, and some lie between.", "The hybrid's gaps of these glasses can miss those of real films by about 2 eV either way. Silica's is 9.9 eV against a measured 8.9 (Afanas'ev and Stesmans, 2000), and MgO's barriers on GaN are 2.3 eV for holes and 0.1 for electrons, against a measured 1.2 and 2.8 (Supardan and colleagues, 2019)."], "against_photoemission": "This very pair wasn't compared. In the check's SiO₂ on 4H-SiC, the insulator's conduction edge over the channel's valence edge is 0.13 eV above one group's measured value, and the barrier for holes is 0.88 eV above one group's measured value. This design may miss by another amount.", "quench_ps": 13.8, "partly_crystallised": false, "strongest_bragg_peak_of_the_cations": 0.256, "barriers_ev": {"electrons": 2.032, "holes": 2.042}, "r2scan_gap_at_one_k_point_ev": 1.001, "largest_force_left_ev_angstrom": 0.076, "structure_from_learned_potential": {"lattice_angstrom": [[9.228, 5.328, 0.0], [-9.228, 5.328, 0.0], [0.0, 0.0, 46.873]], "sites_fractional": [["Si", 0.9995, 0.5068, 0.5854], ["Si", 0.1612, 0.8392, 0.5871], ["Si", 0.007, 0.008, 0.5854], ["Si", 0.1675, 0.3367, 0.5833], ["Si", 0.3323, 0.669, 0.5833], ["Si", 0.3427, 0.171, 0.5852], ["Si", 0.4954, 0.5028, 0.5824], ["Si", 0.6725, 0.8337, 0.5863], ["Si", 0.4993, 0.9952, 0.5863], ["Si", 0.6667, 0.3399, 0.5834], ["Si", 0.8285, 0.6659, 0.5835], ["Si", 0.8314, 0.1717, 0.5859], ["C", 0.1658, 0.6736, 0.5725], ["C", 0.3331, 0.9991, 0.5727], ["C", 0.1731, 0.1712, 0.5716], ["C", 0.3302, 0.5028, 0.5689], ["C", 0.5042, 0.8336, 0.572], ["C", 0.5004, 0.3377, 0.5702], ["C", 0.6647, 0.6679, 0.5703], ["C", 0.8364, 0.0052, 0.573], ["C", 0.6631, 0.1674, 0.5722], ["C", 0.8344, 0.5027, 0.5706], ["C", 0.9973, 0.8362, 0.5716], ["C", 0.999, 0.3375, 0.5722], ["Si", 0.1662, 0.6683, 0.5314], ["Si", 0.333, 0.9993, 0.5317], ["Si", 0.1681, 0.1673, 0.5311], ["Si", 0.3327, 0.5004, 0.5299], ["Si", 0.5013, 0.8334, 0.5313], ["Si", 0.4997, 0.3337, 0.5304], ["Si", 0.6662, 0.6672, 0.5305], ["Si", 0.8338, 0.0008, 0.5317], ["Si", 0.6656, 0.1662, 0.5314], ["Si", 0.8337, 0.5004, 0.5306], ["Si", 0.9998, 0.834, 0.5313], ["Si", 0.9995, 0.3342, 0.5313], ["C", 0.1667, 0.5, 0.5176], ["C", 0.3333, 0.8333, 0.5176], ["C", 0.1667, 1.0, 0.5176], ["C", 0.3333, 0.3333, 0.5176], ["C", 0.5, 0.6667, 0.5176], ["C", 0.5, 0.1667, 0.5176], ["C", 0.6667, 0.5, 0.5176], ["C", 0.8333, 0.8333, 0.5176], ["C", 0.6667, 1.0, 0.5176], ["C", 0.8333, 0.3333, 0.5176], ["C", 0.0, 0.6667, 0.5176], ["C", 0.0, 0.1667, 0.5176], ["Si", 0.1667, 0.5, 0.4772], ["Si", 0.3333, 0.8333, 0.4772], ["Si", 0.1667, 1.0, 0.4772], ["Si", 0.3333, 0.3333, 0.4772], ["Si", 0.5, 0.6667, 0.4772], ["Si", 0.5, 0.1667, 0.4772], ["Si", 0.6667, 0.5, 0.4772], ["Si", 0.8333, 0.8333, 0.4772], ["Si", 0.6667, 1.0, 0.4772], ["Si", 0.8333, 0.3333, 0.4772], ["Si", 0.0, 0.6667, 0.4772], ["Si", 0.0, 0.1667, 0.4772], ["C", 0.1667, 0.6667, 0.4638], ["C", 0.3333, 0.0, 0.4638], ["C", 0.1667, 0.1667, 0.4638], ["C", 0.3333, 0.5, 0.4638], ["C", 0.5, 0.8333, 0.4638], ["C", 0.5, 0.3333, 0.4638], ["C", 0.6667, 0.6667, 0.4638], ["C", 0.8333, 0.0, 0.4638], ["C", 0.6667, 0.1667, 0.4638], ["C", 0.8333, 0.5, 0.4638], ["C", 0.0, 0.8333, 0.4638], ["C", 0.0, 0.3333, 0.4638], ["Si", 0.1667, 0.6667, 0.4235], ["Si", 0.3333, 0.0, 0.4235], ["Si", 0.1667, 0.1667, 0.4235], ["Si", 0.3333, 0.5, 0.4235], ["Si", 0.5, 0.8333, 0.4235], ["Si", 0.5, 0.3333, 0.4235], ["Si", 0.6667, 0.6667, 0.4235], ["Si", 0.8333, 0.0, 0.4235], ["Si", 0.6667, 0.1667, 0.4235], ["Si", 0.8333, 0.5, 0.4235], ["Si", 0.0, 0.8333, 0.4235], ["Si", 0.0, 0.3333, 0.4235], ["C", 1.0, 0.5, 0.4102], ["C", 0.1667, 0.8333, 0.4102], ["C", 0.0, 0.0, 0.4102], ["C", 0.1667, 0.3333, 0.4102], ["C", 0.3333, 0.6667, 0.4102], ["C", 0.3333, 0.1667, 0.4102], ["C", 0.5, 0.5, 0.4102], ["C", 0.6667, 0.8333, 0.4102], ["C", 0.5, 1.0, 0.4102], ["C", 0.6667, 0.3333, 0.4102], ["C", 0.8333, 0.6667, 0.4102], ["C", 0.8333, 0.1667, 0.4102], ["Si", 1.0, 0.5, 0.3698], ["Si", 0.1667, 0.8333, 0.3698], ["Si", 0.0, 0.0, 0.3698], ["Si", 0.1667, 0.3333, 0.3698], ["Si", 0.3333, 0.6667, 0.3698], ["Si", 0.3333, 0.1667, 0.3698], ["Si", 0.5, 0.5, 0.3698], ["Si", 0.6667, 0.8333, 0.3698], ["Si", 0.5, 1.0, 0.3698], ["Si", 0.6667, 0.3333, 0.3698], ["Si", 0.8333, 0.6667, 0.3698], ["Si", 0.8333, 0.1667, 0.3698], ["C", 0.1667, 0.6667, 0.3563], ["C", 0.3333, 0.0, 0.3563], ["C", 0.1667, 0.1667, 0.3563], ["C", 0.3333, 0.5, 0.3563], ["C", 0.5, 0.8333, 0.3563], ["C", 0.5, 0.3333, 0.3563], ["C", 0.6667, 0.6667, 0.3563], ["C", 0.8333, 0.0, 0.3563], ["C", 0.6667, 0.1667, 0.3563], ["C", 0.8333, 0.5, 0.3563], ["C", 0.0, 0.8333, 0.3563], ["C", 0.0, 0.3333, 0.3563], ["H", 0.1667, 0.6667, 0.3335], ["H", 0.3333, 0.0, 0.3335], ["H", 0.1667, 0.1667, 0.3335], ["H", 0.3333, 0.5, 0.3335], ["H", 0.5, 0.8333, 0.3335], ["H", 0.5, 0.3333, 0.3335], ["H", 0.6667, 0.6667, 0.3335], ["H", 0.8333, 0.0, 0.3335], ["H", 0.6667, 0.1667, 0.3335], ["H", 0.8333, 0.5, 0.3335], ["H", 0.0, 0.8333, 0.3335], ["H", 0.0, 0.3333, 0.3335], ["Si", 0.0047, 0.5065, 0.0003], ["Si", 0.1687, 0.837, 0.0014], ["Si", 0.0005, 0.0035, 0.002], ["Si", 0.1668, 0.333, 0.0003], ["Si", 0.3284, 0.6692, 0.9986], ["Si", 0.3307, 0.1657, 0.0], ["Si", 0.4981, 0.5033, 0.9979], ["Si", 0.6668, 0.8401, 0.0005], ["Si", 0.5026, 0.0032, 0.0007], ["Si", 0.6692, 0.3375, 0.9977], ["Si", 0.8343, 0.6694, 0.0074], ["Si", 0.8318, 0.1682, 0.0001], ["C", 0.1673, 0.671, 0.0142], ["C", 0.3355, 0.0025, 0.0139], ["C", 0.1675, 0.1685, 0.0147], ["C", 0.3333, 0.5038, 0.0124], ["C", 0.4971, 0.8327, 0.0135], ["C", 0.5002, 0.336, 0.0111], ["C", 0.6663, 0.6697, 0.0123], ["C", 0.8342, 0.0031, 0.0142], ["C", 0.6677, 0.1723, 0.0136], ["C", 0.8345, 0.5019, 0.0132], ["C", 0.0007, 0.8354, 0.0148], ["C", 0.9996, 0.3359, 0.0127], ["Si", 0.1676, 0.6676, 0.0541], ["Si", 0.3343, 0.0005, 0.0539], ["Si", 0.1671, 0.1675, 0.0542], ["Si", 0.3334, 0.5007, 0.0532], ["Si", 0.4988, 0.833, 0.0536], ["Si", 0.4996, 0.3333, 0.0528], ["Si", 0.6657, 0.6671, 0.0542], ["Si", 0.8334, 0.0011, 0.0541], ["Si", 0.6666, 0.1679, 0.0536], ["Si", 0.8334, 0.4993, 0.0543], ["Si", 0.0005, 0.8338, 0.0551], ["Si", 0.9999, 0.3335, 0.0534], ["C", 0.1667, 0.5, 0.067], ["C", 0.3333, 0.8333, 0.067], ["C", 0.1667, 1.0, 0.067], ["C", 0.3333, 0.3333, 0.067], ["C", 0.5, 0.6667, 0.067], ["C", 0.5, 0.1667, 0.067], ["C", 0.6667, 0.5, 0.067], ["C", 0.8333, 0.8333, 0.067], ["C", 0.6667, 1.0, 0.067], ["C", 0.8333, 0.3333, 0.067], ["C", 0.0, 0.6667, 0.067], ["C", 0.0, 0.1667, 0.067], ["Si", 0.1667, 0.5, 0.1074], ["Si", 0.3333, 0.8333, 0.1074], ["Si", 0.1667, 1.0, 0.1074], ["Si", 0.3333, 0.3333, 0.1074], ["Si", 0.5, 0.6667, 0.1074], ["Si", 0.5, 0.1667, 0.1074], ["Si", 0.6667, 0.5, 0.1074], ["Si", 0.8333, 0.8333, 0.1074], ["Si", 0.6667, 1.0, 0.1074], ["Si", 0.8333, 0.3333, 0.1074], ["Si", 0.0, 0.6667, 0.1074], ["Si", 0.0, 0.1667, 0.1074], ["C", 0.1667, 0.6667, 0.1209], ["C", 0.3333, 0.0, 0.1209], ["C", 0.1667, 0.1667, 0.1209], ["C", 0.3333, 0.5, 0.1209], ["C", 0.5, 0.8333, 0.1209], ["C", 0.5, 0.3333, 0.1209], ["C", 0.6667, 0.6667, 0.1209], ["C", 0.8333, 0.0, 0.1209], ["C", 0.6667, 0.1667, 0.1209], ["C", 0.8333, 0.5, 0.1209], ["C", 0.0, 0.8333, 0.1209], ["C", 0.0, 0.3333, 0.1209], ["Si", 0.1667, 0.6667, 0.1612], ["Si", 0.3333, 0.0, 0.1612], ["Si", 0.1667, 0.1667, 0.1612], ["Si", 0.3333, 0.5, 0.1612], ["Si", 0.5, 0.8333, 0.1612], ["Si", 0.5, 0.3333, 0.1612], ["Si", 0.6667, 0.6667, 0.1612], ["Si", 0.8333, 0.0, 0.1612], ["Si", 0.6667, 0.1667, 0.1612], ["Si", 0.8333, 0.5, 0.1612], ["Si", 0.0, 0.8333, 0.1612], ["Si", 0.0, 0.3333, 0.1612], ["C", 1.0, 0.5, 0.1745], ["C", 0.1667, 0.8333, 0.1745], ["C", 0.0, 0.0, 0.1745], ["C", 0.1667, 0.3333, 0.1745], ["C", 0.3333, 0.6667, 0.1745], ["C", 0.3333, 0.1667, 0.1745], ["C", 0.5, 0.5, 0.1745], ["C", 0.6667, 0.8333, 0.1745], ["C", 0.5, 1.0, 0.1745], ["C", 0.6667, 0.3333, 0.1745], ["C", 0.8333, 0.6667, 0.1745], ["C", 0.8333, 0.1667, 0.1745], ["Si", 1.0, 0.5, 0.2149], ["Si", 0.1667, 0.8333, 0.2149], ["Si", 0.0, 0.0, 0.2149], ["Si", 0.1667, 0.3333, 0.2149], ["Si", 0.3333, 0.6667, 0.2149], ["Si", 0.3333, 0.1667, 0.2149], ["Si", 0.5, 0.5, 0.2149], ["Si", 0.6667, 0.8333, 0.2149], ["Si", 0.5, 1.0, 0.2149], ["Si", 0.6667, 0.3333, 0.2149], ["Si", 0.8333, 0.6667, 0.2149], ["Si", 0.8333, 0.1667, 0.2149], ["C", 0.1667, 0.6667, 0.2283], ["C", 0.3333, 0.0, 0.2283], ["C", 0.1667, 0.1667, 0.2283], ["C", 0.3333, 0.5, 0.2283], ["C", 0.5, 0.8333, 0.2283], ["C", 0.5, 0.3333, 0.2283], ["C", 0.6667, 0.6667, 0.2283], ["C", 0.8333, 0.0, 0.2283], ["C", 0.6667, 0.1667, 0.2283], ["C", 0.8333, 0.5, 0.2283], ["C", 0.0, 0.8333, 0.2283], ["C", 0.0, 0.3333, 0.2283], ["H", 0.1667, 0.6667, 0.2512], ["H", 0.3333, 0.0, 0.2512], ["H", 0.1667, 0.1667, 0.2512], ["H", 0.3333, 0.5, 0.2512], ["H", 0.5, 0.8333, 0.2512], ["H", 0.5, 0.3333, 0.2512], ["H", 0.6667, 0.6667, 0.2512], ["H", 0.8333, 0.0, 0.2512], ["H", 0.6667, 0.1667, 0.2512], ["H", 0.8333, 0.5, 0.2512], ["H", 0.0, 0.8333, 0.2512], ["H", 0.0, 0.3333, 0.2512], ["O", 0.3245, 0.6473, 0.6182], ["O", 0.381, 0.9505, 0.6788], ["O", 0.498, 0.9672, 0.6207], ["O", 0.4849, 0.3418, 0.6637], ["O", 0.6406, 0.8726, 0.7422], ["Si", 0.3244, 0.5029, 0.6295], ["O", 0.787, 0.4514, 0.8313], ["O", 0.3205, 0.7247, 0.7269], ["O", 0.8627, 0.5142, 0.9184], ["O", 0.1327, 0.6911, 0.9185], ["O", 0.598, 0.1825, 0.6566], ["O", 0.3286, 0.5106, 0.6634], ["O", 0.5269, 0.8189, 0.6801], ["O", 0.2957, 0.3376, 0.8099], ["O", 0.3792, 0.1754, 0.6197], ["O", 0.29, 0.6059, 0.7895], ["Ti", 0.6731, 0.1102, 0.8839], ["Ti", 0.8068, 0.2372, 0.6564], ["Ti", 0.3557, 0.4332, 0.843], ["O", 0.8337, 0.4509, 0.6749], ["O", 0.1621, 0.8542, 0.9668], ["O", 0.07, 0.6319, 0.8172], ["O", 0.0169, 0.9936, 0.9679], ["Si", 0.4124, 0.2903, 0.7279], ["O", 0.1761, 0.8687, 0.7175], ["Ti", 0.5897, 0.3137, 0.8359], ["O", 0.9778, 0.3594, 0.8277], ["O", 0.1608, 0.0669, 0.7915], ["Si", 0.0111, 0.0288, 0.9056], ["O", 0.3336, 0.3813, 0.9214], ["Si", 0.1579, 0.9943, 0.953], ["O", 0.054, 0.6692, 0.6719], ["O", 0.0065, 0.3777, 0.6616], ["O", 0.6408, 0.6317, 0.6632], ["O", 0.3039, 0.1375, 0.9655], ["O", 0.8237, 0.183, 0.6202], ["O", 0.5553, 0.622, 0.7143], ["Si", 0.7565, 0.736, 0.6408], ["O", 0.6666, 0.8612, 0.9664], ["O", 0.375, 0.1381, 0.7134], ["O", 0.8471, 0.9063, 0.9123], ["O", 0.9996, 0.5246, 0.87], ["O", 0.8087, 0.6554, 0.6178], ["Si", 0.9266, 0.591, 0.6977], ["Ti", 0.5357, 0.973, 0.6595], ["O", 0.14, 0.4624, 0.9247], ["O", 0.8702, 0.9388, 0.7758], ["O", 0.9669, 0.1017, 0.8204], ["O", 0.9927, 0.5286, 0.62], ["Ti", 0.0044, 0.2321, 0.8484], ["O", 0.9777, 0.7458, 0.8817], ["O", 0.5959, 0.4372, 0.9204], ["Si", 0.071, 0.9281, 0.6428], ["Ti", 0.9204, 0.8402, 0.8576], ["Si", 0.6723, 0.5855, 0.73], ["O", 0.5891, 0.4095, 0.7308], ["O", 0.6612, 0.3584, 0.6179], ["Ti", 0.6639, 0.8259, 0.8935], ["O", 0.0178, 0.5277, 0.9661], ["O", 0.1881, 0.3466, 0.8632], ["O", 0.3516, 0.2652, 0.7596], ["Si", 0.9917, 0.6173, 0.8964], ["O", 0.1669, 0.3217, 0.9663], ["O", 0.0282, 0.0331, 0.8712], ["O", 0.024, 0.588, 0.7242], ["O", 0.6512, 0.9819, 0.9189], ["O", 0.1761, 0.0106, 0.6698], ["O", 0.1325, 0.9924, 0.9198], ["O", 0.7333, 0.7664, 0.8632], ["O", 0.1418, 0.8517, 0.6221], ["Si", 0.7036, 0.8212, 0.7687], ["O", 0.3462, 0.3658, 0.7084], ["Si", 0.4976, 0.5056, 0.9285], ["O", 0.1844, 0.3557, 0.618], ["O", 0.0384, 0.0253, 0.6199], ["Si", 0.2112, 0.7032, 0.7967], ["Si", 0.992, 0.9917, 0.8008], ["O", 0.5409, 0.6565, 0.9132], ["Si", 0.9549, 0.4934, 0.836], ["O", 0.9597, 0.8509, 0.82], ["Si", 0.3162, 0.2172, 0.7922], ["Si", 0.9914, 0.517, 0.6541], ["Si", 0.5256, 0.2647, 0.6395], ["Si", 0.4328, 0.7171, 0.8096], ["O", 0.6721, 0.2314, 0.9145], ["O", 0.4299, 0.6278, 0.8377], ["O", 0.1686, 0.7557, 0.7679], ["Ti", 0.5008, 0.7656, 0.7159], ["O", 0.8603, 0.1838, 0.8748], ["O", 0.5237, 0.0054, 0.9662], ["O", 0.6017, 0.9219, 0.8707], ["O", 0.3609, 0.8235, 0.814], ["O", 0.4541, 0.2171, 0.8072], ["O", 0.6935, 0.3607, 0.9638], ["Si", 0.1522, 0.5953, 0.9429], ["Si", 0.2745, 0.9946, 0.6946], ["O", 0.4691, 0.5023, 0.617], ["O", 0.5925, 0.7888, 0.7952], ["Si", 0.7067, 0.3812, 0.928], ["O", 0.8195, 0.6402, 0.7114], ["O", 0.7383, 0.0746, 0.674], ["Ti", 0.4669, 0.4858, 0.6797], ["O", 0.7034, 0.6712, 0.7599], ["O", 0.0517, 0.1845, 0.9187], ["O", 0.6941, 0.8238, 0.6211], ["O", 0.5927, 0.1821, 0.8584], ["O", 0.4995, 0.3978, 0.8541], ["Si", 0.6652, 0.0033, 0.952], ["O", 0.8103, 0.1452, 0.9657], ["Si", 0.1729, 0.3348, 0.9314], ["O", 0.5068, 0.524, 0.9639], ["O", 0.9108, 0.8344, 0.6573], ["O", 0.2988, 0.6661, 0.9638], ["Si", 0.1757, 0.7336, 0.7338]]}, "structure_after_r2scan": {"lattice_angstrom": [[9.228, 5.328, 0.0], [-9.228, 5.328, 0.0], [0.0, 0.0, 46.873]], "sites_fractional": [["Si", 0.9995, 0.5036, 0.5849], ["Si", 0.1612, 0.8357, 0.5866], ["Si", 0.0074, 0.005, 0.5853], ["Si", 0.1677, 0.3343, 0.5831], ["Si", 0.3328, 0.666, 0.5834], ["Si", 0.3433, 0.1678, 0.5851], ["Si", 0.4957, 0.4998, 0.5822], ["Si", 0.6726, 0.8307, 0.586], ["Si", 0.4999, 0.9922, 0.5859], ["Si", 0.6671, 0.3367, 0.5832], ["Si", 0.8285, 0.6631, 0.5832], ["Si", 0.832, 0.1693, 0.5854], ["C", 0.1665, 0.6708, 0.5724], ["C", 0.3331, 0.9963, 0.5724], ["C", 0.1733, 0.1689, 0.5717], ["C", 0.3307, 0.5005, 0.5689], ["C", 0.5041, 0.8305, 0.5718], ["C", 0.5009, 0.3352, 0.5702], ["C", 0.6647, 0.6653, 0.5702], ["C", 0.8367, 0.0028, 0.573], ["C", 0.6635, 0.1651, 0.5719], ["C", 0.8345, 0.5002, 0.5705], ["C", 0.9972, 0.8335, 0.5714], ["C", 0.9995, 0.3351, 0.5719], ["Si", 0.1665, 0.6678, 0.5315], ["Si", 0.333, 0.9988, 0.5317], ["Si", 0.1683, 0.167, 0.5312], ["Si", 0.3328, 0.5001, 0.5299], ["Si", 0.5012, 0.8327, 0.5313], ["Si", 0.4997, 0.3333, 0.5305], ["Si", 0.666, 0.6667, 0.5306], ["Si", 0.8338, 0.0003, 0.5318], ["Si", 0.6656, 0.1658, 0.5314], ["Si", 0.8336, 0.4999, 0.5306], ["Si", 0.9996, 0.8335, 0.5312], ["Si", 0.9996, 0.3338, 0.5313], ["C", 0.1667, 0.5, 0.5176], ["C", 0.3333, 0.8333, 0.5176], ["C", 0.1667, 1.0, 0.5176], ["C", 0.3333, 0.3333, 0.5176], ["C", 0.5, 0.6667, 0.5176], ["C", 0.5, 0.1667, 0.5176], ["C", 0.6667, 0.5, 0.5176], ["C", 0.8333, 0.8333, 0.5176], ["C", 0.6667, 1.0, 0.5176], ["C", 0.8333, 0.3333, 0.5176], ["C", 0.0, 0.6667, 0.5176], ["C", 0.0, 0.1667, 0.5176], ["Si", 0.1667, 0.5, 0.4772], ["Si", 0.3333, 0.8333, 0.4772], ["Si", 0.1667, 1.0, 0.4772], ["Si", 0.3333, 0.3333, 0.4772], ["Si", 0.5, 0.6667, 0.4772], ["Si", 0.5, 0.1667, 0.4772], ["Si", 0.6667, 0.5, 0.4772], ["Si", 0.8333, 0.8333, 0.4772], ["Si", 0.6667, 1.0, 0.4772], ["Si", 0.8333, 0.3333, 0.4772], ["Si", 0.0, 0.6667, 0.4772], ["Si", 0.0, 0.1667, 0.4772], ["C", 0.1667, 0.6667, 0.4638], ["C", 0.3333, 0.0, 0.4638], ["C", 0.1667, 0.1667, 0.4638], ["C", 0.3333, 0.5, 0.4638], ["C", 0.5, 0.8333, 0.4638], ["C", 0.5, 0.3333, 0.4638], ["C", 0.6667, 0.6667, 0.4638], ["C", 0.8333, 0.0, 0.4638], ["C", 0.6667, 0.1667, 0.4638], ["C", 0.8333, 0.5, 0.4638], ["C", 0.0, 0.8333, 0.4638], ["C", 0.0, 0.3333, 0.4638], ["Si", 0.1667, 0.6667, 0.4235], ["Si", 0.3333, 0.0, 0.4235], ["Si", 0.1667, 0.1667, 0.4235], ["Si", 0.3333, 0.5, 0.4235], ["Si", 0.5, 0.8333, 0.4235], ["Si", 0.5, 0.3333, 0.4235], ["Si", 0.6667, 0.6667, 0.4235], ["Si", 0.8333, 0.0, 0.4235], ["Si", 0.6667, 0.1667, 0.4235], ["Si", 0.8333, 0.5, 0.4235], ["Si", 0.0, 0.8333, 0.4235], ["Si", 0.0, 0.3333, 0.4235], ["C", 1.0, 0.5, 0.4102], ["C", 0.1667, 0.8333, 0.4102], ["C", 0.0, 0.0, 0.4102], ["C", 0.1667, 0.3333, 0.4102], ["C", 0.3333, 0.6667, 0.4102], ["C", 0.3333, 0.1667, 0.4102], ["C", 0.5, 0.5, 0.4102], ["C", 0.6667, 0.8333, 0.4102], ["C", 0.5, 1.0, 0.4102], ["C", 0.6667, 0.3333, 0.4102], ["C", 0.8333, 0.6667, 0.4102], ["C", 0.8333, 0.1667, 0.4102], ["Si", 1.0, 0.5, 0.3698], ["Si", 0.1667, 0.8333, 0.3698], ["Si", 0.0, 0.0, 0.3698], ["Si", 0.1667, 0.3333, 0.3698], ["Si", 0.3333, 0.6667, 0.3698], ["Si", 0.3333, 0.1667, 0.3698], ["Si", 0.5, 0.5, 0.3698], ["Si", 0.6667, 0.8333, 0.3698], ["Si", 0.5, 1.0, 0.3698], ["Si", 0.6667, 0.3333, 0.3698], ["Si", 0.8333, 0.6667, 0.3698], ["Si", 0.8333, 0.1667, 0.3698], ["C", 0.1667, 0.6667, 0.3563], ["C", 0.3333, 0.0, 0.3563], ["C", 0.1667, 0.1667, 0.3563], ["C", 0.3333, 0.5, 0.3563], ["C", 0.5, 0.8333, 0.3563], ["C", 0.5, 0.3333, 0.3563], ["C", 0.6667, 0.6667, 0.3563], ["C", 0.8333, 0.0, 0.3563], ["C", 0.6667, 0.1667, 0.3563], ["C", 0.8333, 0.5, 0.3563], ["C", 0.0, 0.8333, 0.3563], ["C", 0.0, 0.3333, 0.3563], ["H", 0.1667, 0.6667, 0.3335], ["H", 0.3333, 0.0, 0.3335], ["H", 0.1667, 0.1667, 0.3335], ["H", 0.3333, 0.5, 0.3335], ["H", 0.5, 0.8333, 0.3335], ["H", 0.5, 0.3333, 0.3335], ["H", 0.6667, 0.6667, 0.3335], ["H", 0.8333, 0.0, 0.3335], ["H", 0.6667, 0.1667, 0.3335], ["H", 0.8333, 0.5, 0.3335], ["H", 0.0, 0.8333, 0.3335], ["H", 0.0, 0.3333, 0.3335], ["Si", 0.0037, 0.502, 0.9999], ["Si", 0.1674, 0.8329, 0.0012], ["Si", 0.9994, 0.0, 0.0017], ["Si", 0.1652, 0.3289, 0.0001], ["Si", 0.3276, 0.6653, 0.9983], ["Si", 0.3295, 0.1619, 0.9998], ["Si", 0.4969, 0.4983, 0.9979], ["Si", 0.6656, 0.8356, 0.0006], ["Si", 0.5015, 0.9993, 0.0002], ["Si", 0.6675, 0.3325, 0.9975], ["Si", 0.8334, 0.6664, 0.0071], ["Si", 0.8307, 0.1643, 0.9998], ["C", 0.1661, 0.6673, 0.014], ["C", 0.3348, 0.9991, 0.0136], ["C", 0.1666, 0.1654, 0.0146], ["C", 0.3322, 0.5, 0.0121], ["C", 0.496, 0.8293, 0.0134], ["C", 0.4993, 0.3321, 0.0111], ["C", 0.6647, 0.6658, 0.0124], ["C", 0.8335, 0.9997, 0.0141], ["C", 0.6666, 0.1685, 0.0134], ["C", 0.8334, 0.4985, 0.0127], ["C", 0.9997, 0.8323, 0.0147], ["C", 0.9985, 0.3322, 0.0126], ["Si", 0.1674, 0.667, 0.0538], ["Si", 0.3344, 0.9999, 0.0537], ["Si", 0.1668, 0.1669, 0.054], ["Si", 0.3331, 0.5, 0.0529], ["Si", 0.4985, 0.8323, 0.0534], ["Si", 0.4991, 0.3322, 0.0526], ["Si", 0.6656, 0.6665, 0.0541], ["Si", 0.8335, 0.0007, 0.0539], ["Si", 0.6663, 0.1671, 0.0534], ["Si", 0.8334, 0.4989, 0.0541], ["Si", 0.0003, 0.8333, 0.055], ["Si", 0.9996, 0.3328, 0.0533], ["C", 0.1667, 0.5, 0.067], ["C", 0.3333, 0.8333, 0.067], ["C", 0.1667, 1.0, 0.067], ["C", 0.3333, 0.3333, 0.067], ["C", 0.5, 0.6667, 0.067], ["C", 0.5, 0.1667, 0.067], ["C", 0.6667, 0.5, 0.067], ["C", 0.8333, 0.8333, 0.067], ["C", 0.6667, 1.0, 0.067], ["C", 0.8333, 0.3333, 0.067], ["C", 0.0, 0.6667, 0.067], ["C", 0.0, 0.1667, 0.067], ["Si", 0.1667, 0.5, 0.1074], ["Si", 0.3333, 0.8333, 0.1074], ["Si", 0.1667, 1.0, 0.1074], ["Si", 0.3333, 0.3333, 0.1074], ["Si", 0.5, 0.6667, 0.1074], ["Si", 0.5, 0.1667, 0.1074], ["Si", 0.6667, 0.5, 0.1074], ["Si", 0.8333, 0.8333, 0.1074], ["Si", 0.6667, 1.0, 0.1074], ["Si", 0.8333, 0.3333, 0.1074], ["Si", 0.0, 0.6667, 0.1074], ["Si", 0.0, 0.1667, 0.1074], ["C", 0.1667, 0.6667, 0.1209], ["C", 0.3333, 0.0, 0.1209], ["C", 0.1667, 0.1667, 0.1209], ["C", 0.3333, 0.5, 0.1209], ["C", 0.5, 0.8333, 0.1209], ["C", 0.5, 0.3333, 0.1209], ["C", 0.6667, 0.6667, 0.1209], ["C", 0.8333, 0.0, 0.1209], ["C", 0.6667, 0.1667, 0.1209], ["C", 0.8333, 0.5, 0.1209], ["C", 0.0, 0.8333, 0.1209], ["C", 0.0, 0.3333, 0.1209], ["Si", 0.1667, 0.6667, 0.1612], ["Si", 0.3333, 0.0, 0.1612], ["Si", 0.1667, 0.1667, 0.1612], ["Si", 0.3333, 0.5, 0.1612], ["Si", 0.5, 0.8333, 0.1612], ["Si", 0.5, 0.3333, 0.1612], ["Si", 0.6667, 0.6667, 0.1612], ["Si", 0.8333, 0.0, 0.1612], ["Si", 0.6667, 0.1667, 0.1612], ["Si", 0.8333, 0.5, 0.1612], ["Si", 0.0, 0.8333, 0.1612], ["Si", 0.0, 0.3333, 0.1612], ["C", 1.0, 0.5, 0.1745], ["C", 0.1667, 0.8333, 0.1745], ["C", 0.0, 0.0, 0.1745], ["C", 0.1667, 0.3333, 0.1745], ["C", 0.3333, 0.6667, 0.1745], ["C", 0.3333, 0.1667, 0.1745], ["C", 0.5, 0.5, 0.1745], ["C", 0.6667, 0.8333, 0.1745], ["C", 0.5, 1.0, 0.1745], ["C", 0.6667, 0.3333, 0.1745], ["C", 0.8333, 0.6667, 0.1745], ["C", 0.8333, 0.1667, 0.1745], ["Si", 1.0, 0.5, 0.2149], ["Si", 0.1667, 0.8333, 0.2149], ["Si", 0.0, 0.0, 0.2149], ["Si", 0.1667, 0.3333, 0.2149], ["Si", 0.3333, 0.6667, 0.2149], ["Si", 0.3333, 0.1667, 0.2149], ["Si", 0.5, 0.5, 0.2149], ["Si", 0.6667, 0.8333, 0.2149], ["Si", 0.5, 1.0, 0.2149], ["Si", 0.6667, 0.3333, 0.2149], ["Si", 0.8333, 0.6667, 0.2149], ["Si", 0.8333, 0.1667, 0.2149], ["C", 0.1667, 0.6667, 0.2283], ["C", 0.3333, 0.0, 0.2283], ["C", 0.1667, 0.1667, 0.2283], ["C", 0.3333, 0.5, 0.2283], ["C", 0.5, 0.8333, 0.2283], ["C", 0.5, 0.3333, 0.2283], ["C", 0.6667, 0.6667, 0.2283], ["C", 0.8333, 0.0, 0.2283], ["C", 0.6667, 0.1667, 0.2283], ["C", 0.8333, 0.5, 0.2283], ["C", 0.0, 0.8333, 0.2283], ["C", 0.0, 0.3333, 0.2283], ["H", 0.1667, 0.6667, 0.2512], ["H", 0.3333, 0.0, 0.2512], ["H", 0.1667, 0.1667, 0.2512], ["H", 0.3333, 0.5, 0.2512], ["H", 0.5, 0.8333, 0.2512], ["H", 0.5, 0.3333, 0.2512], ["H", 0.6667, 0.6667, 0.2512], ["H", 0.8333, 0.0, 0.2512], ["H", 0.6667, 0.1667, 0.2512], ["H", 0.8333, 0.5, 0.2512], ["H", 0.0, 0.8333, 0.2512], ["H", 0.0, 0.3333, 0.2512], ["O", 0.3261, 0.6429, 0.6183], ["O", 0.3772, 0.9321, 0.6763], ["O", 0.501, 0.9619, 0.6201], ["O", 0.4905, 0.3338, 0.6636], ["O", 0.6463, 0.854, 0.7432], ["Si", 0.3253, 0.4982, 0.6298], ["O", 0.7846, 0.4258, 0.8305], ["O", 0.3235, 0.7081, 0.7255], ["O", 0.8593, 0.4861, 0.9174], ["O", 0.1284, 0.6763, 0.9179], ["O", 0.6005, 0.1713, 0.6564], ["O", 0.3315, 0.5028, 0.6637], ["O", 0.5372, 0.8138, 0.6811], ["O", 0.2962, 0.3149, 0.8088], ["O", 0.3827, 0.1693, 0.6195], ["O", 0.2918, 0.5831, 0.7884], ["Ti", 0.662, 0.0877, 0.8839], ["Ti", 0.812, 0.229, 0.6565], ["Ti", 0.3509, 0.4043, 0.8427], ["O", 0.8349, 0.438, 0.6746], ["O", 0.16, 0.8477, 0.9665], ["O", 0.0654, 0.6021, 0.8151], ["O", 0.016, 0.9882, 0.9676], ["Si", 0.4102, 0.2703, 0.7273], ["O", 0.1813, 0.8538, 0.7171], ["Ti", 0.5872, 0.2886, 0.8348], ["O", 0.9746, 0.3336, 0.8283], ["O", 0.1609, 0.0403, 0.7928], ["Si", 0.0077, 0.0172, 0.9059], ["O", 0.33, 0.3605, 0.9219], ["Si", 0.1571, 0.9884, 0.953], ["O", 0.0506, 0.6604, 0.6714], ["O", 0.0123, 0.3728, 0.6608], ["O", 0.6399, 0.6238, 0.6628], ["O", 0.3025, 0.1321, 0.9653], ["O", 0.8261, 0.1814, 0.6197], ["O", 0.5578, 0.606, 0.7144], ["Si", 0.7556, 0.7299, 0.6406], ["O", 0.6654, 0.8542, 0.9664], ["O", 0.3814, 0.1237, 0.7113], ["O", 0.8453, 0.8885, 0.9115], ["O", 0.0012, 0.5113, 0.869], ["O", 0.8067, 0.6496, 0.6174], ["Si", 0.927, 0.577, 0.6976], ["Ti", 0.5391, 0.963, 0.6587], ["O", 0.146, 0.4549, 0.9241], ["O", 0.8723, 0.9093, 0.7767], ["O", 0.9638, 0.0772, 0.8203], ["O", 0.9919, 0.5226, 0.6196], ["Ti", 0.9984, 0.2042, 0.849], ["O", 0.9628, 0.7219, 0.8829], ["O", 0.5971, 0.4279, 0.9198], ["Si", 0.0705, 0.9207, 0.6425], ["Ti", 0.9122, 0.8233, 0.8595], ["Si", 0.6699, 0.5644, 0.7307], ["O", 0.5864, 0.3889, 0.7311], ["O", 0.663, 0.3509, 0.6179], ["Ti", 0.6557, 0.8082, 0.894], ["O", 0.018, 0.5174, 0.9656], ["O", 0.1835, 0.3185, 0.8629], ["O", 0.3406, 0.2326, 0.7584], ["Si", 0.9871, 0.5968, 0.8961], ["O", 0.1617, 0.3127, 0.9662], ["O", 0.0253, 0.0204, 0.8714], ["O", 0.0281, 0.5733, 0.7232], ["O", 0.6545, 0.9697, 0.9192], ["O", 0.1765, 0.9988, 0.6696], ["O", 0.1319, 0.9848, 0.9197], ["O", 0.7237, 0.7532, 0.8629], ["O", 0.1404, 0.845, 0.6216], ["Si", 0.7038, 0.7974, 0.7699], ["O", 0.3476, 0.3503, 0.7081], ["Si", 0.4933, 0.4889, 0.9287], ["O", 0.1851, 0.3533, 0.6178], ["O", 0.0406, 0.0199, 0.6197], ["Si", 0.2108, 0.6781, 0.7961], ["Si", 0.9921, 0.9654, 0.8021], ["O", 0.5306, 0.6372, 0.9131], ["Si", 0.953, 0.4695, 0.8355], ["O", 0.9583, 0.8273, 0.8224], ["Si", 0.3149, 0.1923, 0.7916], ["Si", 0.9926, 0.5094, 0.6535], ["Si", 0.5287, 0.2551, 0.6394], ["Si", 0.4303, 0.6909, 0.8097], ["O", 0.6554, 0.2097, 0.9141], ["O", 0.4246, 0.5984, 0.8375], ["O", 0.1739, 0.737, 0.7673], ["Ti", 0.5078, 0.7536, 0.7163], ["O", 0.8473, 0.1542, 0.8743], ["O", 0.5224, 0.9986, 0.9658], ["O", 0.582, 0.8955, 0.872], ["O", 0.3573, 0.7959, 0.8142], ["O", 0.4574, 0.1957, 0.8051], ["O", 0.6896, 0.3482, 0.9634], ["Si", 0.1526, 0.585, 0.9426], ["Si", 0.2758, 0.9785, 0.6936], ["O", 0.4686, 0.4969, 0.6167], ["O", 0.5917, 0.7651, 0.7961], ["Si", 0.7001, 0.3622, 0.9277], ["O", 0.8172, 0.621, 0.7119], ["O", 0.7438, 0.0629, 0.6724], ["Ti", 0.4684, 0.4746, 0.6798], ["O", 0.6985, 0.6452, 0.7609], ["O", 0.0457, 0.1735, 0.9186], ["O", 0.6939, 0.8187, 0.621], ["O", 0.5826, 0.152, 0.8568], ["O", 0.4947, 0.3682, 0.8533], ["Si", 0.6642, 0.9959, 0.9521], ["O", 0.8086, 0.1392, 0.9654], ["Si", 0.1705, 0.3223, 0.9315], ["O", 0.5054, 0.5129, 0.9638], ["O", 0.9102, 0.8281, 0.6569], ["O", 0.2986, 0.6606, 0.9635], ["Si", 0.18, 0.7178, 0.7332]]}, "definitions": "The barrier for holes is the channel's valence edge less the insulator's, and that for electrons is the insulator's conduction edge less the channel's. By our own rule, the glass's valence edge passes over one filled level for every 20 anions, which in oxides usually puts it 0.2 to 0.7 eV under the highest, and with nitrogen can put it further. Its conduction edge passes over up to as many empty levels that are spread over fewer than ten atoms.", "run_times": ["r²SCAN and HSE06 on the channel's crystal (8 atoms): 8 s on 16 vCPUs (Intel Xeon).", "melt, quench and vibrations of the glass with PET-MAD, 6 runs (111 atoms): 951 to 2,157 s each on 4 vCPUs (AMD EPYC, Intel Xeon).", "r²SCAN relaxation of the glass in the DFT code, 6 runs (111 atoms): 108 to 285 s each on 16 vCPUs (AMD EPYC).", "levels of the glass in the DFT code, once with HSE06 and twice with dielectric-dependent PBE0, 6 runs (111 atoms): 272 to 908 s each on 16 vCPUs (AMD EPYC, Intel Xeon).", "melt and quench of the insulator on the channel with PET-MAD, 10 runs (282 atoms): 1,135 to 5,177 s each on 16 vCPUs (AMD EPYC).", "r²SCAN relaxation of the stack in the DFT code, 10 runs (378 atoms): 194 to 346 s each on 16 vCPUs (AMD EPYC, Intel Xeon)."]}